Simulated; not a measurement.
{"title": "Br• breaking the Ge–Ge dimer bond of (*Ge)₂(*GeBr)GeBr, on Ge(100)-(2×1), with one Br on each dimer atom", "sort": "a radical's attack on a dimer bond", "process": "chemical etching, by neutral molecules or atoms in a vacuum, with no ions, light or solvent", "equation": "(*Ge)₂(*GeBr)GeBr + Br(g) → Ge49–Br81–Ge52, with the radical bridging the two atoms whose bond has parted", "notation": "A star marks an atom that is bound to the rest of the solid, a dot a dangling bond, and (g) one molecule or atom in the gas.", "surface": "Ge(100)-(2×1), with one Br on each dimer atom. It was made from the H-ended face, with Br in place of each H.", "molecules": ["Br, bromine atom"], "series": [{"series": "A radical breaks one of a surface atom's bonds (the surface: Ge(100)-(2×1), with one Br on each dimer atom; the site: 1; the bond: to *GeBr (a dimer bond); the atom's end groups: Br; the atom's bonds to the solid: 3; the atom that the radical attacks: the reacting one)", "what_changes": "the etchant", "here": "Br"}, {"series": "A radical breaks one of a surface atom's bonds (the etchant: Br; the surface: Ge(100)-(2×1), with one Br on each dimer atom; the site: 1; the atom's end groups: Br; the atom's bonds to the solid: 3; the atom that the radical attacks: the reacting one; the kind of bond: one to the solid)", "what_changes": "the bond", "here": "to *GeBr (a dimer bond)"}, {"series": "A radical breaks one of a surface atom's bonds (the etchant: Br; the atom's end groups: Br; the atom's bonds to the solid: 3; the atom that the radical attacks: the reacting one; the kind of bond: one to the solid)", "what_changes": "the surface and its site, and where an atom has unlike bonds the one that breaks", "here": "Ge(100)-(2×1), with one Br on each dimer atom; site 1; (*Ge)₂(*GeBr)GeBr; bond to *GeBr (a dimer bond)"}, {"series": "A radical breaks one of a surface atom's bonds (the etchant: Br; the surface: Ge(100)-(2×1), with one Br on each dimer atom; the site: 1; the atom's end groups at first: Br; the atom that the radical attacks: the reacting one; the kind of bond: one to the solid; the earlier steps' gas: Br₂)", "what_changes": "the number of earlier steps on that atom, and where an atom has unlike bonds the one that breaks", "here": "0, (*Ge)₂(*GeBr)GeBr, bond to *GeBr (a dimer bond)"}, {"series": "A radical breaks one of a surface atom's bonds (the etchant: X; the surface: Ge(100)-(2×1), with one X on each dimer atom; the site: 1; the bond: to *GeX (a dimer bond); the atom's end groups: X; the atom's bonds to the solid: 3; the atom that the radical attacks: the reacting one)", "what_changes": "the halogen X", "here": "Br"}], "method": {"slab": "The slab was cut from the bulk crystal, with 7 atomic layers and an H-capped back. The lowest 2 layers and their H are held. For this record DFT relaxed all but the 32 held atoms of the slab's 80 (Ge₅₆H₁₆Br₈), in a periodic cell of 11.31 by 11.31 Å at 90° (1.28 nm²) that is 27.5 Å high.", "dft": "Plane-wave PAW DFT, with a cutoff of 510 eV (around which the plane waves fade out), a 2×2 mesh of k-points shifted from Γ by 0.5 and 0.5 of a step, Gaussian smearing of 0.01 eV and a dipole correction. Each gas is one molecule in a box, at the same cutoff. Structures were converged on r²SCAN+rVV10's own forces, to 0.03 eV/Å unless a doubt says otherwise, by our optimiser, in which a learned potential only chooses the next point. Each energy is then a single point with a search for lower electronic states, magnetic ones included. The values in HSE06-D3(BJ), rev-vdW-DF2 and RPBE are such single points on r²SCAN+rVV10's structures, and not those methods' own minima or saddles. RPBE has no dispersion term, so can put a state that dispersion binds, as it does a large adsorbed molecule, far too high.", "search": "Paths were searched with the potential PET-MAD (PET-MAD-S 1.6, learned from r²SCAN without spin), with D3(BJ) added. From 1 choice of reacting atoms it relaxed 111 poses with the bonds half made, tried to climb from 6 of them to saddles, and drove the bonds from 10 other starts, and found 9 paths, repeats included. The lowest paths, if any, were then tried in DFT. Each saddle has a negative curvature in DFT, and was followed down on both sides. A lower path, or another reaction altogether, may exist. Any barrier between the gas and the path's start wasn't searched for in DFT. Beside those counts, a second search from 24 new starts, with another learned potential, offered DFT two further paths. Paths that begin after some other reaction were refused. The lowest product was also sought by a second search, from new starts. Products with no other broken bond were also sought from every side of the bond. DFT's best path from those searches began with the radical already bound, with its top at -0.81 eV from the reactants apart in r²SCAN+rVV10. In a further try DFT led the etchant to the bond along 5 open lines, which PET-MAD had helped to choose. On a line, one of the etchant's atoms was held near points 0.2 Å apart while the rest relaxed roughly, and was then let go. Saddles were sought freely from the humps of any line that ended as asked. Of 5 starts, 4 gave the step's new bonds with no other change, and 1 took the etchant to another atom or bond. On 2 lines of the former, the saddle that was found led elsewhere. The path that is given came from that try.", "clusters": "A value “on a cluster” is the slab's in HSE06-D3(BJ), plus the named method's less HSE06-D3(BJ)'s on H12Br3Ge9, which is cut from each structure around the reacting atoms, with H on its 12 cut bonds. A gas is its own cluster. Those runs are the DFT code's, all-electron and scalar-relativistic, with the functionals in x2c-TZVPPall with added diffuse functions, and with no counterpoise correction. Whatever the cluster leaves out, such as most of a molecule's binding by dispersion, stays the hybrid's. As a test of the cut, the change from r²SCAN+rVV10 to HSE06-D3(BJ) in the reaction energy differs by 0.05 eV between cluster and slab, or 6% of that value.", "zero_point_terms": "They are harmonic, from the vibrations of 9 atoms at and around the reacting bonds, with all the others held.", "warnings": "The optimiser's points go through the program's interface for dynamics, which can warn of a trajectory's energy whenever the search jumps to an unrelated structure. A real change of electronic state at a given structure shows against its single point, and is then listed as a doubt."}, "known_errors": ["For five abstractions of H from silanes and germane by H or Br atoms in the gas, whose measured activation energies are 0.03 to 0.22 eV, r²SCAN+rVV10 and HSE06-D3(BJ) gave no barrier, and CCSD(T) on r²SCAN+rVV10's paths was 67% too low, so all missed our mark. The highest step of one atom's removal didn't predict the measured activation energies of eight whole etches of Si and SiO₂, and missed our mark. Three of those, all by halogens or their atoms, had a stage for which no path to a stable product was found, and the other five were off by 0.8 eV on average (about 80%).", "In a random 44 steps with a whole barrier, a harder search from another seed moved that by a mean 0.04 eV (3%), and lowered no highest saddle by over 0.05 eV, but in two it found only a barrier 0.3 or 0.5 eV (5 or 48%) higher. Of eight with a partial or stray path, it lowered one by 1.05 eV (75% of those barriers' mean). Of 11 with no barrier, it gave a saddle in one. ", "Energies are electronic ones, extrapolated to no smearing, with no zero-point, thermal or entropy terms and no spin–orbit coupling. They hold for this slab and coverage, and the slab's size wasn't varied for this case.", "A radical's barrier depends on the side from which it comes, and even a harder search can miss the best side. "], "doubts": ["Semilocal DFT spreads an unpaired electron too widely, which usually lowers a radical's barriers, and can remove them.", "Spin–orbit coupling is left out. It lowers a free halogen atom more than a bound one, so energies from the gas are too low, slightly for Cl and most for I.", "Some of these results are doubtful; see the notes after them."], "reacting_bonds": {"mechanism_searched": "The radical binds to the reacting Ge atom, and the bond parts. An attack on the bond's other atom is another step.", "site_and_mechanism": "directly", "bonds_to_form": ["Ge49–Br81"], "bonds_to_break": ["Ge49–Ge52"]}, "outcome": "Three saddles were found on the path. A free etchant may well be drawn to another atom first.", "values": [{"quantity": "barrier", "definition": "The energy of saddle 1 less that of the path's start. It's the path's largest rise from a minimum to a later saddle. Each method takes its own largest such value, among the sound states that it calculated, so in HSE06-D3(BJ), RPBE and ωB97M-V on a cluster it's from the path's start to saddle 2.", "eV": {"r²SCAN+rVV10": 0.09, "HSE06-D3(BJ)": 0.21, "rev-vdW-DF2": 0.1, "RPBE": 0.51, "ωB97M-V on a cluster": 0.16}, "agreement": "The slab's 3 methods with dispersion span 0.12 eV.", "zero_point_term_to_add_eV": {"r²SCAN+rVV10": 0.0}}, {"quantity": "saddle's energy from the gas", "definition": "The energy of saddle 1 less that of the reactants apart. It's negative where the saddle lies below the gas's level. Each method takes its own largest such value, among the sound states that it calculated, so in HSE06-D3(BJ), RPBE and ωB97M-V on a cluster it's from the reactants apart to saddle 2.", "eV": {"r²SCAN+rVV10": -0.3, "HSE06-D3(BJ)": -0.15, "rev-vdW-DF2": -0.38, "RPBE": 0.34, "ωB97M-V on a cluster": -0.03}, "agreement": "The slab's 3 methods with dispersion agree on the sign, and span 0.23 eV, or 77% of r²SCAN+rVV10's value. RPBE, without dispersion, has the opposite sign to r²SCAN+rVV10.", "zero_point_term_to_add_eV": {"r²SCAN+rVV10": 0.01}}, {"quantity": "reverse barrier", "definition": "The energy of saddle 1 less that of the path's end. It's the largest such rise on the way back from the path's end. Each method takes its own largest such value, among the sound states that it calculated, so in HSE06-D3(BJ) and ωB97M-V on a cluster it's from the path's end to saddle 2; and in rev-vdW-DF2 it's from intermediate 2 to saddle 1; and in RPBE it's from intermediate 2 to saddle 2.", "eV": {"r²SCAN+rVV10": 0.61, "HSE06-D3(BJ)": 0.73, "rev-vdW-DF2": 0.64, "RPBE": 0.47, "ωB97M-V on a cluster": 0.75}, "agreement": "The slab's 3 methods with dispersion span 0.12 eV, or 20% of r²SCAN+rVV10's value.", "zero_point_term_to_add_eV": {"r²SCAN+rVV10": -0.01}}, {"quantity": "largest rise", "definition": "Each method's own largest rise from one state to a later one, between the reactants and the products, among the states that it calculated. In r²SCAN+rVV10 it's from the path's start to saddle 1.", "eV": {"r²SCAN+rVV10": 0.09, "HSE06-D3(BJ)": 0.21, "rev-vdW-DF2": 0.1, "RPBE": 0.51, "ωB97M-V on a cluster": 0.16}, "agreement": "The slab's 3 methods with dispersion span 0.12 eV.", "zero_point_term_to_add_eV": {"r²SCAN+rVV10": 0.0}}, {"quantity": "adsorption energy", "definition": "The energy of intermediate 1 less that of the reactants apart. It's negative where the gas binds, before it reacts. Only places near the reacting sites were searched.", "eV": {"r²SCAN+rVV10": -0.4, "HSE06-D3(BJ)": -0.32, "rev-vdW-DF2": -0.49, "RPBE": 0.28, "ωB97M-V on a cluster": -0.19}, "agreement": "The slab's 3 methods with dispersion agree on the sign, and span 0.17 eV, or 42% of r²SCAN+rVV10's value. RPBE, without dispersion, has the opposite sign to r²SCAN+rVV10.", "zero_point_term_to_add_eV": {"r²SCAN+rVV10": 0.01}}, {"quantity": "reaction energy", "definition": "The energy of the path's end less that of the reactants apart. It's negative where the step releases energy. The product is the minimum in which this path ends, and may not be the lowest.", "eV": {"r²SCAN+rVV10": -0.91, "HSE06-D3(BJ)": -0.88, "rev-vdW-DF2": -0.94, "RPBE": 0.01, "ωB97M-V on a cluster": -0.78}, "agreement": "The slab's 3 methods with dispersion agree on the sign, and span 0.06 eV, or 7% of r²SCAN+rVV10's value.", "zero_point_term_to_add_eV": {"r²SCAN+rVV10": 0.02}}], "notes": ["A separate search over sites and conformers found no product of this equation alone that lies more than 0.05 eV below this path's.", "In HSE06-D3(BJ) the atoms' moments differ much from r²SCAN+rVV10's in intermediate 2.", "ωB97M-V on a cluster gave no energy for intermediate 2. A closed shell or a doublet on the cluster can't stand for the slab's spin."], "states": {"about": "All of these are r²SCAN+rVV10's, unless a key names another method. An atom's number is its place in the cell, and a bonded neighbour is any atom within about 1.3 times the sum of the covalent radii, which at a saddle can be a mere contact. Energies count from the surface before the step, with any arriving gas far away. An imaginary wavenumber is from DFT's curvature along a direction that the optimiser's model gave, so its size is a lower limit. Bader's charges are left out where their basins were doubtful, and on a slab with covalent bonds between like atoms, where their signs can mislead. Löwdin's are on another scale, and are too positive by the electrons that their orbitals miss, as their mean shows. Atoms' moments are Hirshfeld's. A slab's gap and edges are those of the whole thin slab at its k-points, surface states and underside included, so they aren't the material's own. Those points omit Γ, so they can overstate even the slab's gap, and serve only to compare states. The dipole is the whole cell's, and is positive where its positive end is on top.", "in_order": [{"state": "the surface before the step", "is": "a minimum", "lengths_Å": {"Ge49–Ge52": 2.52}, "bonded_neighbours_Å": {"Ge49": "Br73 2.30, Ge41 2.45, Ge42 2.45, Ge52 2.52", "Ge52": "Br76 2.30, Ge44 2.45, Ge45 2.45, Ge49 2.52"}, "loewdin_charges_e": {"Ge49": 0.24, "Ge52": 0.24, "mean of all atoms": 0.03}, "gap_eV": {"r²SCAN+rVV10": 1.27, "HSE06-D3(BJ)": 1.69}, "band_edges_from_the_vacuum_eV": {"r²SCAN+rVV10": {"highest_filled": -6.05, "lowest_empty": -4.78}, "HSE06-D3(BJ)": {"highest_filled": -6.3, "lowest_empty": -4.6}}, "dipole_e_Å": -0.9}, {"state": "the arriving gas", "is": "an atom of Br", "bonded_neighbours_Å": {"Br81": "none"}, "loewdin_charges_e": {"Br81": 0.01, "mean of all atoms": 0.01}, "moments_muB": {"molecule": 1.0, "Br81": 1.0}}, {"state": "the path's start", "is": "a minimum", "energy_eV": -0.39, "lengths_Å": {"Ge49–Br81": 4.7, "Ge49–Ge52": 2.52}, "bonded_neighbours_Å": {"Ge49": "Br73 2.34, Ge42 2.45, Ge41 2.45, Ge52 2.52", "Ge52": "Br76 2.29, Ge44 2.45, Ge45 2.45, Ge49 2.52", "Br81": "none"}, "loewdin_charges_e": {"Ge49": 0.22, "Ge52": 0.25, "Br81": -0.19, "mean of all atoms": 0.03}, "moments_muB": {"cell": 1.0, "Br81": 0.73, "Br73": 0.18}, "gap_eV": {"r²SCAN+rVV10": 0.62, "HSE06-D3(BJ)": 1.16}, "dipole_e_Å": -1.19}, {"state": "saddle 1", "is": "a saddle", "energy_eV": -0.3, "lengths_Å": {"Ge49–Br81": 3.97, "Ge49–Ge52": 2.54}, "angles_deg": {"Ge52–Ge49–Br81": 77}, "imaginary_wavenumber_per_cm": 31, "bonded_neighbours_Å": {"Ge49": "Br73 2.34, Ge41 2.46, Ge42 2.46, Ge52 2.54", "Ge52": "Br76 2.29, Ge44 2.44, Ge45 2.45, Ge49 2.54", "Br81": "none"}, "loewdin_charges_e": {"Ge49": 0.23, "Ge52": 0.26, "Br81": -0.22, "mean of all atoms": 0.03}, "moments_muB": {"cell": 1.0, "Br81": 0.7, "Br73": 0.23}, "gap_eV": {"r²SCAN+rVV10": 0.72, "HSE06-D3(BJ)": 1.29}, "dipole_e_Å": -1.08}, {"state": "intermediate 1", "is": "a minimum", "energy_eV": -0.4, "lengths_Å": {"Ge49–Br81": 3.53, "Ge49–Ge52": 2.55}, "bonded_neighbours_Å": {"Ge49": "Br73 2.34, Ge41 2.46, Ge42 2.47, Ge52 2.55", "Ge52": "Br76 2.30, Ge44 2.44, Ge45 2.45, Ge49 2.55", "Br81": "none"}, "loewdin_charges_e": {"Ge49": 0.24, "Ge52": 0.26, "Br81": -0.2, "mean of all atoms": 0.03}, "moments_muB": {"cell": 1.0, "Br81": 0.61, "Br73": 0.19, "Br77": 0.17}, "gap_eV": {"r²SCAN+rVV10": 0.5, "HSE06-D3(BJ)": 1.02}, "dipole_e_Å": -0.93}, {"state": "saddle 2", "is": "a saddle", "energy_eV": -0.31, "lengths_Å": {"Ge49–Br81": 3.31, "Ge49–Ge52": 2.54}, "angles_deg": {"Ge52–Ge49–Br81": 68}, "imaginary_wavenumber_per_cm": 96, "bonded_neighbours_Å": {"Ge49": "Br73 2.32, Ge41 2.46, Ge42 2.47, Ge52 2.54", "Ge52": "Br76 2.31, Ge44 2.45, Ge45 2.46, Ge49 2.54", "Br81": "none"}, "loewdin_charges_e": {"Ge49": 0.26, "Ge52": 0.28, "Br81": -0.26, "mean of all atoms": 0.03}, "moments_muB": {"cell": 1.0, "Br81": 0.43, "Br73": 0.12, "Br77": 0.11}, "gap_eV": {"r²SCAN+rVV10": 0.01, "HSE06-D3(BJ)": 0.14}, "dipole_e_Å": -1.01}, {"state": "intermediate 2", "is": "a minimum", "energy_eV": -0.83, "lengths_Å": {"Ge49–Br81": 2.39, "Ge49–Ge52": 2.61}, "bonded_neighbours_Å": {"Ge49": "Br81 2.39, Br73 2.40, Ge42 2.47, Ge52 2.61, Ge41 2.73", "Ge52": "Br76 2.30, Ge44 2.42, Ge45 2.48, Ge49 2.61", "Br81": "Ge49 2.39"}, "loewdin_charges_e": {"Ge49": 0.33, "Ge52": 0.24, "Br81": -0.19, "mean of all atoms": 0.03}, "gap_eV": {"r²SCAN+rVV10": 0.0, "HSE06-D3(BJ)": 0.4}, "dipole_e_Å": -0.96}, {"state": "saddle 3", "is": "a saddle", "energy_eV": -0.83, "lengths_Å": {"Ge49–Br81": 2.37, "Ge49–Ge52": 2.76}, "angles_deg": {"Ge52–Ge49–Br81": 82}, "imaginary_wavenumber_per_cm": 33, "bonded_neighbours_Å": {"Ge49": "Br81 2.37, Br73 2.43, Ge42 2.45, Ge41 2.59, Ge52 2.76", "Ge52": "Br76 2.30, Ge44 2.42, Ge45 2.46, Ge49 2.76", "Br81": "Ge49 2.37"}, "loewdin_charges_e": {"Ge49": 0.31, "Ge52": 0.24, "Br81": -0.15, "mean of all atoms": 0.03}, "moments_muB": {"cell": 1.0, "Ge52": 0.17, "Ge41": 0.13, "Br73": 0.11}, "gap_eV": {"r²SCAN+rVV10": 0.26, "HSE06-D3(BJ)": 0.52}, "dipole_e_Å": -0.93}, {"state": "the path's end", "is": "a minimum", "energy_eV": -0.91, "lengths_Å": {"Ge49–Br81": 2.37, "Ge49–Ge52": 3.22}, "bonded_neighbours_Å": {"Ge49": "Br73 2.31, Br81 2.37, Ge42 2.44, Ge41 2.46", "Ge52": "Br76 2.30, Br81 2.96, Ge44 2.43, Ge45 2.44", "Br81": "Ge49 2.37, Ge52 2.96"}, "loewdin_charges_e": {"Ge49": 0.37, "Ge52": 0.21, "Br81": -0.07, "mean of all atoms": 0.03}, "moments_muB": {"cell": 1.0, "Ge52": 0.33, "Br81": 0.14}, "gap_eV": {"r²SCAN+rVV10": 0.62, "HSE06-D3(BJ)": 0.94}, "dipole_e_Å": -0.86, "other_bonds_since_the_reactants": "Ge52–Br81 formed"}]}, "structures": {"about": "Positions in Å of the reacting groups and the atoms that hold them, with the vacuum along +z. The minima and saddles are r²SCAN+rVV10's. The slab is periodic in its plane, so two bonded atoms may be printed a cell apart.", "the path's start": "Ge41 4.30 4.17 14.01; Ge42 7.14 7.01 14.00; Ge44 7.00 1.47 14.01; Ge45 9.84 4.31 14.01; Ge49 6.20 5.13 15.24; Ge52 7.98 3.34 15.26; Br73 5.58 5.64 17.44; Br76 8.49 2.80 17.43; Br81 7.29 5.68 19.78", "saddle 1": "Ge41 4.31 4.17 14.00; Ge42 7.14 7.00 14.04; Ge44 6.99 1.47 13.98; Ge45 9.84 4.32 14.03; Ge49 6.21 5.09 15.27; Ge52 8.00 3.29 15.26; Br73 5.46 5.63 17.43; Br76 8.70 2.35 17.24; Br81 8.05 5.61 18.75", "saddle 2": "Ge41 4.31 4.18 13.99; Ge42 7.14 6.99 14.07; Ge44 7.00 1.49 13.99; Ge45 9.83 4.33 14.07; Ge49 6.17 5.09 15.32; Ge52 7.98 3.30 15.32; Br73 5.27 5.68 17.37; Br76 8.69 2.12 17.17; Br81 8.47 5.64 17.64", "saddle 3": "Ge41 4.35 4.11 13.99; Ge42 7.15 7.02 14.04; Ge44 6.97 1.42 13.94; Ge45 9.82 4.33 14.02; Ge49 6.14 5.29 15.45; Ge52 7.96 3.23 15.20; Br73 4.13 6.42 16.22; Br76 8.74 2.26 17.13; Br81 7.13 5.46 17.59", "the path's end": "Ge41 4.32 4.12 13.97; Ge42 7.19 7.02 13.97; Ge44 6.97 1.44 13.93; Ge45 9.85 4.32 13.96; Ge49 5.85 5.50 15.32; Ge52 8.09 3.18 15.19; Br73 4.34 6.91 16.35; Br76 9.12 1.98 16.86; Br81 6.82 4.76 17.35"}, "notes_on_the_results": {"doubts": ["One of the potential's lowest adsorbed complexes reacted as DFT relaxed it, by this step or another, so there may be a way with no barrier.", "In intermediate 2 the total moment doesn't fit the number of electrons, since levels are partly filled over the k-points. That is no true spin state of one reacting site.", "At saddle 1 none of the step's own bonds is clearly forming or breaking: each is either well beyond a bond's length or little changed by the unstable mode, in which Br81 moves most. So it's either a very loose saddle or that of another motion on the way, such as a group's turning. Values that rest on it are this path's, and a better path may lie lower."]}, "run_times": ["r²SCAN+rVV10 relaxation, with the learned potential PET-MAD choosing the steps, 7 runs (80 to 81 atoms): 38 to 1,935 s each on 16 vCPUs (AMD EPYC, Intel Xeon).", "r²SCAN+rVV10 single point, with a search for lower electronic states, 19 runs (80 to 81 atoms): 90 to 1,377 s each on 16 vCPUs (AMD EPYC, Intel Xeon, Intel Xeon 6975P-C).", "search for the step's paths with the learned potential PET-MAD and D3(BJ) (81 atoms): 2,055 s on 16 vCPUs (AMD EPYC).", "starts for a second search with the learned potential PET-MAD and D3(BJ) (81 atoms): 241 s on 8 vCPUs (AMD EPYC).", "searches for saddles and their ends with a learned potential, and not DFT (81 atoms): 63 s on one shared H100.", "single points on a second search's paths with the learned potential PET-MAD and D3(BJ) (81 atoms): 109 s on 4 vCPUs (Intel Xeon).", "r²SCAN+rVV10 relaxation of a molecule in the DFT code, with the learned potential PET-MAD choosing the steps (1 atoms): 67 s on 8 vCPUs (AMD EPYC).", "r²SCAN+rVV10 single point of a molecule in the DFT code, with a search for lower electronic states (1 atoms): 63 s on 8 vCPUs (AMD EPYC).", "r²SCAN+rVV10 search for saddles and their ends in the DFT code, with the learned potential PET-MAD choosing the steps, 2 runs (81 atoms): 2,836 to 12,380 s each on 16 vCPUs (Intel Xeon).", "search for the lowest product with the learned potential PET-MAD and D3(BJ) (81 atoms): 122 s on 16 vCPUs (Intel Xeon).", "first guesses at the step's saddles with the learned potential PET-MAD and D3(BJ) (81 atoms): 164 s on 16 vCPUs (Intel Xeon).", "relaxations with a learned potential, and not DFT (81 atoms): 27 s on one shared H100.", "checks of the proposed structures with the learned potential PET-MAD and D3(BJ) (81 atoms): 29 s on 8 vCPUs (AMD EPYC).", "rev-vdW-DF2 single point, with a search for lower electronic states, 3 runs (80 to 81 atoms): 136 to 471 s each on 16 vCPUs (AMD EPYC, Intel Xeon).", "RPBE single point, with a search for lower electronic states, 3 runs (80 to 81 atoms): 71 to 165 s each on 16 vCPUs (AMD EPYC).", "HSE06-D3(BJ) single point, with a search for lower electronic states, 2 runs (81 atoms): 26 to 27 s each on one H100.", "rev-vdW-DF2 single point of a molecule in the DFT code, with a search for lower electronic states (1 atoms): 55 s on 8 vCPUs (AMD EPYC).", "RPBE single point of a molecule in the DFT code, with a search for lower electronic states (1 atoms): 26 s on 8 vCPUs (AMD EPYC).", "HSE06-D3(BJ) single point of a molecule in the DFT code, with a search for lower electronic states (1 atoms): 24 s on 8 vCPUs (AMD EPYC).", "HSE06-D3(BJ) single point, with a search for lower electronic states (80 atoms): 21 s on one H200.", "rev-vdW-DF2 single points on 4 structures in the DFT code, with a search for lower electronic states (81 atoms): 750 s on 16 vCPUs (AMD EPYC).", "RPBE single points on 4 structures in the DFT code, with a search for lower electronic states (81 atoms): 907 s on 16 vCPUs (Intel Xeon 6975P-C).", "HSE06-D3(BJ) single points on 4 structures in the DFT code, with a search for lower electronic states (81 atoms): 99 s on one H100.", "r²SCAN+rVV10 force constants by finite differences in the DFT code, 13 runs (80 to 81 atoms): 1,189 to 5,353 s each on 16 vCPUs (AMD EPYC, AMD EPYC 9755, Intel Xeon, Intel Xeon 6975P-C, Intel Xeon Platinum 8375C).", "r²SCAN+rVV10 force constants by finite differences in the DFT code (1 atoms): 67 s on 8 vCPUs (AMD EPYC).", "search for open lines to the bond with the learned potential PET-MAD and D3(BJ) (81 atoms): 478 s on 16 vCPUs (Intel Xeon).", "r²SCAN+rVV10 search for a direct attack in the DFT code, with the learned potential PET-MAD choosing the steps, 5 runs (81 atoms): 3,307 to 13,501 s each on 16 vCPUs (AMD EPYC, Intel Xeon).", "search for an intact product with the learned potential PET-MAD and D3(BJ) (81 atoms): 232 s on 16 vCPUs (Intel Xeon).", "rev-vdW-DF2 single points on 7 structures in the DFT code, with a search for lower electronic states (81 atoms): 1,567 s on 16 vCPUs (Intel Xeon 6975P-C).", "RPBE single points on 7 structures in the DFT code, with a search for lower electronic states (81 atoms): 1,252 s on 16 vCPUs (Intel Xeon).", "HSE06-D3(BJ) single points on 7 structures in the DFT code, with a search for lower electronic states (81 atoms): 194 s on one H100.", "single points of a molecule or a capped cluster in HSE06-D3(BJ), ωB97M-V, r²SCAN+rVV10, in a triple-zeta basis, in the DFT code, 7 runs (23 to 24 atoms): 30 to 284 s each on 16 vCPUs (AMD EPYC, Intel Xeon 6975P-C, Intel Xeon Platinum 8259CL).", "single points of a molecule or a capped cluster in HSE06-D3(BJ), ωB97M-V, r²SCAN+rVV10, in a triple-zeta basis, in the DFT code (1 atoms): 3 s on 8 vCPUs (AMD EPYC)."]}